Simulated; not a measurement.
{"formula": "Sc3AgGa12", "space_group": "P4/mmm", "property": "electric field gradients and quadrupole couplings", "method": {"name": "r²SCAN", "program": "dft", "known_error": "In our tests on 74 crystals, 83 quadrupole couplings of various elements lay typically 10% from the measured ones, and within 25% four times in five, though small ones can be far off."}, "notes": ["The gradients are for atoms at rest. Vzz is the tensor's principal value of largest size. A coupling is the size of eQVzz/h, for the isotope's tabulated quadrupole moment Q (Stone, IAEA, INDC(NDS)-0833, 2021). A site's number counts its element's sites in the structure's order."], "caution": "Some of these results are doubtful; see the notes after them.", "values": {"sites": {"Sc1": {"Vzz_1e21_V_per_m2": null}, "Sc2": {"Vzz_1e21_V_per_m2": 0.02}, "Ag": {"Vzz_1e21_V_per_m2": 1.76, "asymmetry": 0.0}, "Ga1": {"Vzz_1e21_V_per_m2": 7.25, "asymmetry": 0.0, "Vzz_axis": "along c", "isotope": "69Ga", "quadrupole_coupling_size_MHz": 30.0, "highest_NQR_line_MHz": 15.0}, "Ga2": {"Vzz_1e21_V_per_m2": -2.28, "asymmetry": 0.0, "Vzz_axis": "along c", "isotope": "69Ga", "quadrupole_coupling_size_MHz": 9.41, "highest_NQR_line_MHz": 4.71}, "Ga3": {"Vzz_1e21_V_per_m2": 6.87, "asymmetry": 0.0, "Vzz_axis": "along c", "isotope": "69Ga", "quadrupole_coupling_size_MHz": 28.4, "highest_NQR_line_MHz": 14.2}, "Ga4": {"Vzz_1e21_V_per_m2": 6.08, "asymmetry": 0.17, "Vzz_axis": "at right angles to c", "isotope": "69Ga", "quadrupole_coupling_size_MHz": 25.1, "highest_NQR_line_MHz": 12.6}, "Ga5": {"Vzz_1e21_V_per_m2": -2.79, "asymmetry": 0.98, "isotope": "69Ga", "quadrupole_coupling_size_MHz": 11.5, "highest_NQR_line_MHz": 6.62}}}, "structure": {"cell": {"a": 4.074, "c": 16.473}, "sites": [["Sc", "1a", 0, 0, 0], ["Sc", "2g", 0, 0, 0.2499], ["Ag", "1b", 0, 0, 0.5], ["Ga", "1c", 0.5, 0.5, 0], ["Ga", "1d", 0.5, 0.5, 0.5], ["Ga", "2h", 0.5, 0.5, 0.2432], ["Ga", "4i", 0, 0.5, 0.1248], ["Ga", "4i", 0, 0.5, 0.3775]], "relaxed_in": "r²SCAN", "starting_structure": "a calculated one from the Alexandria database"}, "ground_state": {"method": "r²SCAN", "program": "dft", "energy_above_hull_meV_per_atom": 57, "magnetic_order": "none"}, "notes_on_the_results": {"notes": ["In 10²¹ V/m², Vzz comes out as −0.07 (asymmetry 0.00) at Sc1. That isn't given as a value, since it changes much with the k-points.", "By Löwdin's projections, Ga1's p orbital along the axis of Vzz holds 0.57 electrons, and the two across it 0.76 each on average; Ga3's p orbital along the axis of Vzz holds 0.58 electrons, and the two across it 0.76 each on average; Ga4's p orbital along the axis of Vzz holds 0.61 electrons, and the two across it 0.77 each on average. These counts move charge from anions to cations, so they compare only between sites with like neighbours, and to about 0.03 electron. In our tests an imbalance of under 0.2 electron followed the gradient poorly.", "At Sc2 and Ag, a coarser mesh of k-points may change the gradient by up to a quarter, or by 0.04 × 10²¹ V/m² where it is small.", "At Sc2 the asymmetry comes out as 0.00, and 45Sc's coupling and highest NQR line as 0.085 and 0.018 MHz. Only Vzz is given as a value, and it shows only that the gradient is near zero, since in a metal so small a one may be mostly the k-mesh's noise.", "Where the asymmetry is near 1, Vzz's sign and axis say little."]}, "run_times": {"this_property": ["r²SCAN single point with electric field gradients (16 atoms, 676 k-points): 15 s on 16 vCPUs (AMD EPYC).", "r²SCAN single point with electric field gradients (16 atoms, 324 k-points): 68 s on 4 vCPUs (Intel Xeon).", "r²SCAN single point (16 atoms, 768 k-points): 43 s on 16 vCPUs (Intel Xeon).", "Together these used 20 vCPU-minutes."]}}